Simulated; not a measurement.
{"formula": "Zn2FeCr3O8", "space_group": "R-3m", "property": "band gap and magnetic moments under pressure", "method": {"name": "r²SCAN+U (U = 2.5 eV on Fe and 1 eV on Cr), from cells of slightly less and more volume with the shape and atoms relaxed, at 0 K", "program": "dft", "known_error": "In our tests of r²SCAN on nine mostly stiff crystals without moments, the gap's dE/d ln V was on average 1.0 eV from the measured one and its dE/dP 7 meV per GPa, though a soft crystal's error per GPa can be many times that, and those tests say nothing of a magnet's slopes."}, "notes": ["The remaining notes are on the crystal's structure and ground state.", "In our tests on oxides, the gap in r²SCAN with a U missed measured ones by 0.5 eV on average, and was about as often too wide as too narrow.", "r²SCAN+U can choose the wrong magnetic order, or give one to a crystal that really has none."], "caution": "The crystal's structure or ground state is in some doubt; see the notes after the results.", "values": {"gap_slope_with_pressure_meV_per_GPa": -5.7, "gap_slope_with_log_volume_eV": 1.11, "least_direct_gap_slope_with_log_volume_eV": 1.11, "log_moment_slope_with_log_volume": 0.18, "hydrostatic_bulk_modulus_GPa": 195}, "structure": {"cell": {"a": 5.903, "c": 14.512}, "sites": [["Zn", "6c", 0, 0, 0.3755], ["Fe", "3a", 0, 0, 0], ["Cr", "9d", 0.5, 0, 0.5], ["O", "6c", 0, 0, 0.239], ["O", "18h", 0.1529, 0.8471, 0.0883]], "relaxed_in": "r²SCAN+U (U = 2.5 eV on Fe and 1 eV on Cr)", "starting_structure": "a calculated one from the Materials Project"}, "ground_state": {"method": "r²SCAN+U", "program": "dft", "energy_above_hull_meV_per_atom": 1, "band_gap_eV": 2.22, "magnetic_order": "antiferromagnetic"}, "notes_on_the_results": {"notes": ["With 2% less and more volume (steps of 0.02 in ln V), and the shape and atoms relaxed, in the same magnetic order, the pressure changes by +4.07 and −3.73 GPa, which is a bulk modulus of 195 GPa. Each 1% of volume changes a by 0.34% and c by 0.32%.", "The r²SCAN+U gap changes by −23 meV when squeezed and by +21 meV when stretched, so dE/d ln V is 1.11 eV and dE/dP is −5.7 meV per GPa.", "The gap stays direct, so the least direct gap has nearly the same slope.", "The integral of the spin density's size, which is 0.99 μB per atom, changes by −0.37% when squeezed and by +0.36% when stretched, so d ln m/d ln V is 0.18.", "The remaining notes are on the crystal's structure and ground state.", "In its magnetic order, a distortion strains the crystal by up to 0.2% and shifts atoms by up to 0.01 Å, which is averaged out in the structure that is given."]}, "run_times": {"this_property": ["r²SCAN+U relaxation in a fixed cell, 7 runs (28 atoms, 150 k-points, spin-polarised): from 71 s (2 steps) to 1.9 min (4 steps) on 16 vCPUs, summing to 11 min.", "r²SCAN+U single point with band energies, 3 runs (28 atoms, 150 k-points, bands at 58 k-points, spin-polarised): 60 to 74 s each on 16 vCPUs (AMD EPYC), summing to 3.3 min.", "Together these used 3.7 vCPU-hours."]}}